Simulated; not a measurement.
{"formula": "TlCdCl3", "space_group": "Pnma", "property": "refractive index and optical absorption", "method": {"name": "r²SCAN+rVV10 by independent particles, moved to HSE06's gap, without excitons, local fields, phonons or spin–orbit coupling", "program": "dft", "known_error": "In our tests on 54 crystals with direct gaps over 1.2 eV, it missed the refractive index measured below the gap by 3% on average, while Abbe numbers were about a quarter too high, and absorption near the edge was often only half the measured."}, "notes": ["If p, d or f levels of Tl form a band edge, spin–orbit coupling mixes them, which can brighten a weak or forbidden transition, though not one that parity forbids, and can shrink the spread between polarisations.", "The onsets share the error of HSE06's gap. In our tests on ten halides of Tl or Pb, HSE06 without spin–orbit coupling missed the measured gap by 0.3 eV on average, either way.", "In our tests on five halides of Tl or Pb, HSE06's gap with the coupling was 0.4 to 1.0 eV narrower than the measured one.", "Coordinates of k are in the reciprocal axes of the conventional cell.", "The remaining notes are on the crystal's structure and ground state.", "Without spin–orbit coupling, the gap in r²SCAN+rVV10 of a halide of Tl or Pb is typically about 10% too narrow.", "With spin–orbit coupling a gap in r²SCAN+rVV10 is usually too narrow, so it needn't be nearer the real one than the gap without."], "caution": "Some of these results are doubtful; see the notes after them.", "values": {"refractive_index_at_long_wavelengths": 2.01, "electronic_permittivity": 4.02, "refractive_index_at_589_nm": 2.06, "refractive_index_at_589_nm_by_polarisation": {"along a": 2.06, "along b": 2.07, "along c": 2.06}, "birefringence_at_long_wavelengths": 0.012, "birefringence_at_589_nm": 0.014, "abbe_number": 25, "onset_of_direct_absorption_at_1_per_μm_eV": 4.45, "onset_above_band_gap_eV": 0.44, "onset_of_direct_absorption_at_10_per_μm_eV": 5.0, "direct_absorption_at_589_nm_per_μm": 0, "efficiency_of_an_ideal_solar_cell_0.5_μm_thick_by_direct_absorption_percent": 0.0}, "structure": {"cell": {"a": 8.857, "b": 3.942, "c": 14.735}, "sites": [["Tl", "4c", 0.0702, 0.25, 0.176], ["Cd", "4c", 0.3323, 0.25, 0.9431], ["Cl", "4c", 0.2096, 0.25, 0.7876], ["Cl", "4c", 0.3341, 0.25, 0.5048], ["Cl", "4c", 0.4751, 0.25, 0.103]], "relaxed_in": "r²SCAN+rVV10", "starting_structure": "a calculated one from the Materials Project"}, "ground_state": {"method": "r²SCAN+rVV10", "program": "dft", "energy_above_hull_meV_per_atom": 0, "magnetic_order": "none"}, "notes_on_the_results": {"notes": ["Every transition is moved up by 0.59 eV, which makes the least direct gap 4.29 eV, as in HSE06. The band gap in HSE06 is 4.01 eV, and without phonons nothing is absorbed between the two.", "The transition across r²SCAN+rVV10's least direct gap, at the zone-boundary point k = (0, 0, 0.5), is weak: its Kane energy 2|p|²/m is 0.10 eV, as a mean over polarisations (0.14 along a, 0.00 along b and 0.15 along c). Several states lie at each end, and the Kane energy is summed over those at one end. The first transition at that point whose mean Kane energy is 1 eV or more lies 0.79 eV higher.", "Some polarisation reaches 1 per μm at 4.36 eV, and at 4.71 eV all of them do, a spread of 0.36 eV. By axis, it is first reached at 4.36 eV along a, 4.45 eV along b and 4.71 eV along c.", "Up to 11 eV, the mean ε₂, smoothed, has peaks of 6.5 at 7.5 eV and 4.0 at 10.6 eV.", "Spin–orbit coupling, which is left out, narrows the least direct gap by 0.15 eV, and may move the onsets by as much."]}, "run_times": {"this_property": ["HSE06 single point with band energies (20 atoms, 18 k-points, bands at 7 k-points): 72 s on 16 vCPUs (AMD EPYC).", "r²SCAN+rVV10 single point with independent-particle optics, 2 runs (20 atoms, 36 k-points): 52 s (1 k-point for the optics, 47 empty bands) and 25 min (93 empty bands) on 4 vCPUs (AMD EPYC).", "Together these used 2.1 vCPU-hours."]}}